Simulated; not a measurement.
{"formula": "C22H28CuN2O10", "space_group": "P-1", "property": "electric field gradients and quadrupole couplings", "method": {"name": "r²SCAN+rVV10", "program": "dft", "known_error": "In our tests on 74 crystals, none a known magnet or with a U, 83 quadrupole couplings lay typically 10% from the measured ones, but small ones can be far off, and in four salts with nearly degenerate d orbitals Fe's Mössbauer splittings were mostly 1.6 to 3 times too large."}, "notes": ["The gradients are for atoms at rest. Vzz is the tensor's principal value of largest size. A coupling is the size of eQVzz/h, for the isotope's tabulated quadrupole moment Q (Stone, IAEA, INDC(NDS)-0833, 2021). A site's number counts its element's sites in the structure's order.", "The gradients are those of the magnetic state, whose order, uneven filling of the orbitals or slight distortion can give a site a gradient or an asymmetry that the structure's symmetry forbids. Where it makes a site's atoms differ, the largest is given. An NQR line leaves out the hyperfine field of that order, which would split it.", "Our tests had no ²H, and no ¹⁴N in a molecule. Where water or a CH₃, NH₃ or NH₄ group turns, a measured coupling is an average, and can be far smaller.", "The remaining notes are on the crystal's structure and ground state.", "r²SCAN binds monovalent Cu in oxides too weakly against divalent Cu and the metal, by about 0.1 eV for each Cu atom in our test against measurement. So it makes Cu₂O unstable against CuO and Cu, though the real one is stable.", "Without a U, the gap in r²SCAN+rVV10 of a compound with moments on an open d shell can be several times too narrow.", "r²SCAN+rVV10 can choose the wrong magnetic order, or give one to a crystal that really has none."], "caution": "Some of these results are doubtful; see the notes after them.", "values": {"sites": {"N": {"Vzz_1e21_V_per_m2": -7.71, "asymmetry": 0.1, "isotope": "14N", "quadrupole_coupling_size_MHz": 3.81, "highest_NQR_line_MHz": 2.96}, "H1": {"Vzz_1e21_V_per_m2": 2.75, "asymmetry": 0.03, "isotope": "2H", "quadrupole_coupling_size_MHz": 0.19, "highest_NQR_line_MHz": 0.144}, "H2": {"Vzz_1e21_V_per_m2": 2.7, "asymmetry": 0.03, "isotope": "2H", "quadrupole_coupling_size_MHz": 0.186, "highest_NQR_line_MHz": 0.141}, "H3": {"Vzz_1e21_V_per_m2": 2.81, "asymmetry": 0.06, "isotope": "2H", "quadrupole_coupling_size_MHz": 0.194, "highest_NQR_line_MHz": 0.148}, "H4": {"Vzz_1e21_V_per_m2": 2.71, "asymmetry": 0.06, "isotope": "2H", "quadrupole_coupling_size_MHz": 0.187, "highest_NQR_line_MHz": 0.143}, "H5": {"Vzz_1e21_V_per_m2": 2.81, "asymmetry": 0.04, "isotope": "2H", "quadrupole_coupling_size_MHz": 0.194, "highest_NQR_line_MHz": 0.148}, "H6": {"Vzz_1e21_V_per_m2": 2.86, "asymmetry": 0.09, "isotope": "2H", "quadrupole_coupling_size_MHz": 0.198, "highest_NQR_line_MHz": 0.153}, "H7": {"Vzz_1e21_V_per_m2": 2.53, "asymmetry": 0.07, "isotope": "2H", "quadrupole_coupling_size_MHz": 0.175, "highest_NQR_line_MHz": 0.134}, "H8": {"Vzz_1e21_V_per_m2": 2.78, "asymmetry": 0.06, "isotope": "2H", "quadrupole_coupling_size_MHz": 0.192, "highest_NQR_line_MHz": 0.147}, "H9": {"Vzz_1e21_V_per_m2": 2.69, "asymmetry": 0.07, "isotope": "2H", "quadrupole_coupling_size_MHz": 0.186, "highest_NQR_line_MHz": 0.143}, "H10": {"Vzz_1e21_V_per_m2": 2.66, "asymmetry": 0.07, "isotope": "2H", "quadrupole_coupling_size_MHz": 0.184, "highest_NQR_line_MHz": 0.141}, "H11": {"Vzz_1e21_V_per_m2": 2.69, "asymmetry": 0.04, "isotope": "2H", "quadrupole_coupling_size_MHz": 0.186, "highest_NQR_line_MHz": 0.141}, "H12": {"Vzz_1e21_V_per_m2": 2.89, "asymmetry": 0.04, "isotope": "2H", "quadrupole_coupling_size_MHz": 0.2, "highest_NQR_line_MHz": 0.152}, "H13": {"Vzz_1e21_V_per_m2": 2.72, "asymmetry": 0.1, "isotope": "2H", "quadrupole_coupling_size_MHz": 0.188, "highest_NQR_line_MHz": 0.146}, "H14": {"Vzz_1e21_V_per_m2": 2.82, "asymmetry": 0.03, "isotope": "2H", "quadrupole_coupling_size_MHz": 0.195, "highest_NQR_line_MHz": 0.148}, "Cu": {"Vzz_1e21_V_per_m2": -13.6, "asymmetry": 0.4, "Vzz_axis": "at 89° to its shortest bond (to O)", "isotope": "63Cu", "quadrupole_coupling_size_MHz": 72.1, "highest_NQR_line_MHz": 37.0}, "C1": {"Vzz_1e21_V_per_m2": 3.95, "asymmetry": 0.58}, "C2": {"Vzz_1e21_V_per_m2": -4.31, "asymmetry": 0.17}, "C3": {"Vzz_1e21_V_per_m2": 0.99, "asymmetry": 0.32}, "C4": {"Vzz_1e21_V_per_m2": 1.17, "asymmetry": 0.48}, "C5": {"Vzz_1e21_V_per_m2": -0.6, "asymmetry": 0.99}, "C6": {"Vzz_1e21_V_per_m2": 3.46, "asymmetry": 0.58}, "C7": {"Vzz_1e21_V_per_m2": -3.78, "asymmetry": 0.22}, "C8": {"Vzz_1e21_V_per_m2": 3.18, "asymmetry": 0.25}, "C9": {"Vzz_1e21_V_per_m2": 4.64, "asymmetry": 0.49}, "C10": {"Vzz_1e21_V_per_m2": 3.13, "asymmetry": 0.12}, "C11": {"Vzz_1e21_V_per_m2": 1.01, "asymmetry": 0.75}, "O1": {"Vzz_1e21_V_per_m2": -12.0, "asymmetry": 0.8, "isotope": "17O", "quadrupole_coupling_size_MHz": 7.41, "highest_NQR_line_MHz": 2.02}, "O2": {"Vzz_1e21_V_per_m2": -13.2, "asymmetry": 0.4, "isotope": "17O", "quadrupole_coupling_size_MHz": 8.17, "highest_NQR_line_MHz": 2.38}, "O3": {"Vzz_1e21_V_per_m2": 14.7, "asymmetry": 0.12, "isotope": "17O", "quadrupole_coupling_size_MHz": 9.07, "highest_NQR_line_MHz": 2.71}, "O4": {"Vzz_1e21_V_per_m2": -13.2, "asymmetry": 0.44, "isotope": "17O", "quadrupole_coupling_size_MHz": 8.19, "highest_NQR_line_MHz": 2.37}, "O5": {"Vzz_1e21_V_per_m2": -14.0, "asymmetry": 0.24, "isotope": "17O", "quadrupole_coupling_size_MHz": 8.64, "highest_NQR_line_MHz": 2.56}}}, "structure": {"cell": {"a": 7.589, "b": 8.133, "c": 9.216, "alpha": 85.28, "beta": 89.02, "gamma": 79.92}, "sites": [["N", "2i", 0.3308, 0.5229, 0.8794], ["H", "2i", 0.019, 0.4699, 0.3084], ["H", "2i", 0.067, 0.2746, 0.2342], ["H", "2i", 0.1813, 0.4126, 0.0372], ["H", "2i", 0.2193, 0.3035, 0.8785], ["H", "2i", 0.227, 0.3352, 0.3489], ["H", "2i", 0.2349, 0.1827, 0.5872], ["H", "2i", 0.2959, 0.777, 0.8391], ["H", "2i", 0.3969, 0.2932, 1.0026], ["H", "2i", 0.425, 0.4287, 0.682], ["H", "2i", 0.4071, 0.5701, 0.186], ["H", "2i", 0.4953, 0.0465, 0.3215], ["H", "2i", 0.4375, 0.1456, 0.7504], ["H", "2i", 0.4869, 0.6205, 0.7174], ["H", "2i", 0.5283, 0.0368, 0.128], ["Cu", "1a", 0, 0, 0], ["C", "2i", -0.0007, 0.1156, 0.6993], ["C", "2i", 0.0036, 0.2601, 0.4593], ["C", "2i", 0.0848, 0.3396, 0.3308], ["C", "2i", 0.092, 0.1876, 0.5801], ["C", "2i", 0.1892, 0.8822, 0.3163], ["C", "2i", 0.2481, 0.6763, 0.9072], ["C", "2i", 0.2775, 0.8081, 0.4491], ["C", "2i", 0.2794, 0.3746, 0.9538], ["C", "2i", 0.2896, 0.9605, 0.2055], ["C", "2i", 0.4671, 0.4991, 0.7675], ["C", "2i", 0.48, 0.9771, 0.2271], ["O", "2i", 0.0922, 0.052, 0.8097], ["O", "2i", 0.1279, 0.7063, 0.9985], ["O", "2i", 0.1738, 0.7345, 0.5556], ["O", "2i", 0.2248, 0.0218, 0.0841], ["O", "2i", 0.4331, 0.7976, 0.4836]], "relaxed_in": "r²SCAN+rVV10", "starting_structure": "a measured one from the Crystallography Open Database"}, "ground_state": {"method": "r²SCAN+rVV10", "program": "dft", "energy_above_hull_meV_per_atom": 193, "magnetic_order": "ferromagnetic", "kind_of_order_is_decided_in_this_method": false}, "notes_on_the_results": {"notes": ["By Löwdin's projections, Cu's d orbitals hold 9.27 electrons, and dxy + dx²−y² − (dxz + dyz)/2 − dz² is −0.60, with z along the axis of Vzz. These counts move charge from anions to cations, so they compare only between sites with like neighbours, and to about 0.03 electron. A positive imbalance makes Vzz more positive, but uneven p orbitals, which aren't counted, often outweigh it.", "Where the asymmetry is near 1, Vzz's sign and axis say little.", "The remaining notes are on the crystal's structure and ground state.", "Its volume ends 7% smaller than in the measured structure from which it began. The calculation leaves out thermal and zero-point expansion.", "The magnetic order is undecided, since the lowest states are too close to rank with confidence. The spins lie 7.6 Å or more apart and hardly couple, so they would be paramagnetic at all but the lowest temperatures."]}, "run_times": {"this_property": ["r²SCAN+rVV10 single point with electric field gradients (63 atoms, 80 k-points, spin-polarised): 2.1 min on 16 vCPUs (Intel Xeon).", "r²SCAN+rVV10 single point (63 atoms, 80 k-points, spin-polarised): 2.5 min on 16 vCPUs (Intel Xeon).", "Together these used 74 vCPU-minutes."]}}